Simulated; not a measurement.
{"material": "amorphous Al₁O₁.₀₉N₀.₂₇ on 4H-SiC", "family": "amorphous insulators on GaN and silicon carbide", "design": {"channel": "4H-SiC", "host": "Al", "guest": "Al", "share": 0.4, "nitrogen": 0.2}, "what": "one periodic stack of amorphous Al₁O₁.₀₉N₀.₂₇ and 4H-SiC(0001), with two interfaces", "formula": "Al50C120H24N16O63Si120", "method": "Quenched from the melt with the learned potential PET-MAD, and partly relaxed in r²SCAN with the channel's inner planes held. The barriers use this stack's line-up, HSE06 edges for the channel, and dielectric-dependent PBE0 edges for the vibrating glass. The channel is two mirrored halves, whose backs are capped with hydrogen and face each other across a gap.", "check_against_measurements": {"summary": "Barriers for holes were compared with 18 photoemission values from three groups, mostly of simple oxides on GaN. A change of insulator within one group's values was 0.63 eV off, against 1.03 eV for predicting no change, but among the metal oxides alone it was hardly better than predicting no change. Barriers for electrons failed the same check (1.6 eV off, no better than no change), and oxynitrides, the interface's own dipole and the other properties are unchecked.", "properties": {"barrier for holes": {"bar": "missed, with an error in a change of 0.63 eV, where 0.5 was allowed and predicting no change gives 1.03", "least_change_taken_as_resolved": "0.65 eV"}}, "failed": {"barrier for electrons": "an error in a change of 1.63 eV, against a bar of 0.50 and 1.60 for predicting no change"}}, "known_limit": "Against 12 measured cases on GaN and SiC, ten of this method's conduction edges were within about 0.8 eV, as often high as low. MgO's was about 3 eV too low, and that of an oxide of Al and Ti 1.5 eV too high. So a change in the barrier for electrons between insulators was no better than predicting none.", "caveats": ["By our own rule, a cell is partly crystallised if its cations' strongest Bragg peak is over half a perfect crystal's. Glassy ones have 0.15 to 0.4 of it, and some lie between.", "The hybrid's gaps of these glasses can miss those of real films by about 2 eV either way. Silica's is 9.9 eV against a measured 8.9 (Afanas'ev and Stesmans, 2000), and MgO's barriers on GaN are 2.3 eV for holes and 0.1 for electrons, against a measured 1.2 and 2.8 (Supardan and colleagues, 2019)."], "against_photoemission": "This very pair wasn't compared. In the check's Al₂O₃ on 4H-SiC, the insulator's conduction edge over the channel's valence edge is 0.82 eV below one group's measured value, and the barrier for holes is 0.71 eV above one group's measured value. Nitrogen moves the valence edge, and this design may miss by another amount.", "quench_ps": 13.8, "partly_crystallised": false, "strongest_bragg_peak_of_the_cations": 0.238, "barriers_ev": {"electrons": 0.867, "holes": 1.921}, "r2scan_gap_at_one_k_point_ev": 1.905, "largest_force_left_ev_angstrom": 0.029, "structure_from_learned_potential": {"lattice_angstrom": [[9.228, 5.328, 0.0], [-9.228, 5.328, 0.0], [0.0, 0.0, 44.996]], "sites_fractional": [["Si", 0.0029, 0.5067, 0.611], ["Si", 0.1646, 0.8384, 0.6102], ["Si", 0.0009, 0.0035, 0.6066], ["Si", 0.1698, 0.3461, 0.6097], ["Si", 0.3417, 0.6744, 0.6079], ["Si", 0.3317, 0.1712, 0.6102], ["Si", 0.5045, 0.5051, 0.6114], ["Si", 0.6752, 0.8409, 0.6086], ["Si", 0.5088, 0.0108, 0.6086], ["Si", 0.6668, 0.335, 0.6104], ["Si", 0.8322, 0.6706, 0.609], ["Si", 0.8415, 0.1713, 0.6086], ["C", 0.1708, 0.6736, 0.5963], ["C", 0.3346, 0.0048, 0.5969], ["C", 0.1688, 0.1751, 0.5957], ["C", 0.3388, 0.5053, 0.5953], ["C", 0.5062, 0.842, 0.5945], ["C", 0.5005, 0.3364, 0.5966], ["C", 0.6673, 0.6693, 0.5954], ["C", 0.837, 0.0047, 0.5934], ["C", 0.6736, 0.1743, 0.595], ["C", 0.8338, 0.5035, 0.5964], ["C", 0.0, 0.835, 0.5943], ["C", 0.0041, 0.3418, 0.5953], ["Si", 0.1671, 0.668, 0.5536], ["Si", 0.3332, 0.0005, 0.5537], ["Si", 0.1674, 0.1689, 0.5533], ["Si", 0.3344, 0.5005, 0.5532], ["Si", 0.5012, 0.8349, 0.5529], ["Si", 0.4999, 0.3339, 0.5538], ["Si", 0.6664, 0.6666, 0.5533], ["Si", 0.8335, 0.0005, 0.5523], ["Si", 0.668, 0.1681, 0.5531], ["Si", 0.8332, 0.5002, 0.5538], ["Si", 0.9996, 0.8328, 0.5527], ["Si", 0.0008, 0.335, 0.5533], ["C", 0.1667, 0.5, 0.5392], ["C", 0.3333, 0.8333, 0.5392], ["C", 0.1667, 1.0, 0.5392], ["C", 0.3333, 0.3333, 0.5392], ["C", 0.5, 0.6667, 0.5392], ["C", 0.5, 0.1667, 0.5392], ["C", 0.6667, 0.5, 0.5392], ["C", 0.8333, 0.8333, 0.5392], ["C", 0.6667, 1.0, 0.5392], ["C", 0.8333, 0.3333, 0.5392], ["C", 0.0, 0.6667, 0.5392], ["C", 0.0, 0.1667, 0.5392], ["Si", 0.1667, 0.5, 0.4971], ["Si", 0.3333, 0.8333, 0.4971], ["Si", 0.1667, 1.0, 0.4971], ["Si", 0.3333, 0.3333, 0.4971], ["Si", 0.5, 0.6667, 0.4971], ["Si", 0.5, 0.1667, 0.4971], ["Si", 0.6667, 0.5, 0.4971], ["Si", 0.8333, 0.8333, 0.4971], ["Si", 0.6667, 1.0, 0.4971], ["Si", 0.8333, 0.3333, 0.4971], ["Si", 0.0, 0.6667, 0.4971], ["Si", 0.0, 0.1667, 0.4971], ["C", 0.1667, 0.6667, 0.4831], ["C", 0.3333, 0.0, 0.4831], ["C", 0.1667, 0.1667, 0.4831], ["C", 0.3333, 0.5, 0.4831], ["C", 0.5, 0.8333, 0.4831], ["C", 0.5, 0.3333, 0.4831], ["C", 0.6667, 0.6667, 0.4831], ["C", 0.8333, 0.0, 0.4831], ["C", 0.6667, 0.1667, 0.4831], ["C", 0.8333, 0.5, 0.4831], ["C", 0.0, 0.8333, 0.4831], ["C", 0.0, 0.3333, 0.4831], ["Si", 0.1667, 0.6667, 0.4411], ["Si", 0.3333, 0.0, 0.4411], ["Si", 0.1667, 0.1667, 0.4411], ["Si", 0.3333, 0.5, 0.4411], ["Si", 0.5, 0.8333, 0.4411], ["Si", 0.5, 0.3333, 0.4411], ["Si", 0.6667, 0.6667, 0.4411], ["Si", 0.8333, 0.0, 0.4411], ["Si", 0.6667, 0.1667, 0.4411], ["Si", 0.8333, 0.5, 0.4411], ["Si", 0.0, 0.8333, 0.4411], ["Si", 0.0, 0.3333, 0.4411], ["C", 1.0, 0.5, 0.4273], ["C", 0.1667, 0.8333, 0.4273], ["C", 0.0, 0.0, 0.4273], ["C", 0.1667, 0.3333, 0.4273], ["C", 0.3333, 0.6667, 0.4273], ["C", 0.3333, 0.1667, 0.4273], ["C", 0.5, 0.5, 0.4273], ["C", 0.6667, 0.8333, 0.4273], ["C", 0.5, 1.0, 0.4273], ["C", 0.6667, 0.3333, 0.4273], ["C", 0.8333, 0.6667, 0.4273], ["C", 0.8333, 0.1667, 0.4273], ["Si", 1.0, 0.5, 0.3852], ["Si", 0.1667, 0.8333, 0.3852], ["Si", 0.0, 0.0, 0.3852], ["Si", 0.1667, 0.3333, 0.3852], ["Si", 0.3333, 0.6667, 0.3852], ["Si", 0.3333, 0.1667, 0.3852], ["Si", 0.5, 0.5, 0.3852], ["Si", 0.6667, 0.8333, 0.3852], ["Si", 0.5, 1.0, 0.3852], ["Si", 0.6667, 0.3333, 0.3852], ["Si", 0.8333, 0.6667, 0.3852], ["Si", 0.8333, 0.1667, 0.3852], ["C", 0.1667, 0.6667, 0.3712], ["C", 0.3333, 0.0, 0.3712], ["C", 0.1667, 0.1667, 0.3712], ["C", 0.3333, 0.5, 0.3712], ["C", 0.5, 0.8333, 0.3712], ["C", 0.5, 0.3333, 0.3712], ["C", 0.6667, 0.6667, 0.3712], ["C", 0.8333, 0.0, 0.3712], ["C", 0.6667, 0.1667, 0.3712], ["C", 0.8333, 0.5, 0.3712], ["C", 0.0, 0.8333, 0.3712], ["C", 0.0, 0.3333, 0.3712], ["H", 0.1667, 0.6667, 0.3474], ["H", 0.3333, 0.0, 0.3474], ["H", 0.1667, 0.1667, 0.3474], ["H", 0.3333, 0.5, 0.3474], ["H", 0.5, 0.8333, 0.3474], ["H", 0.5, 0.3333, 0.3474], ["H", 0.6667, 0.6667, 0.3474], ["H", 0.8333, 0.0, 0.3474], ["H", 0.6667, 0.1667, 0.3474], ["H", 0.8333, 0.5, 0.3474], ["H", 0.0, 0.8333, 0.3474], ["H", 0.0, 0.3333, 0.3474], ["Si", 0.9999, 0.5065, 0.9969], ["Si", 0.168, 0.8353, 0.0008], ["Si", 0.998, 0.9966, 0.9982], ["Si", 0.1643, 0.3345, 0.0079], ["Si", 0.3283, 0.6673, 0.0003], ["Si", 0.3287, 0.169, 0.9993], ["Si", 0.4993, 0.4994, 0.0018], ["Si", 0.6615, 0.8298, 0.9999], ["Si", 0.4929, 0.9981, 0.9973], ["Si", 0.6614, 0.3327, 0.9977], ["Si", 0.8313, 0.6659, 0.0001], ["Si", 0.8292, 0.1583, 0.9965], ["C", 0.1632, 0.6666, 0.0142], ["C", 0.3316, 0.0036, 0.0137], ["C", 0.1619, 0.1654, 0.0139], ["C", 0.3326, 0.5004, 0.0151], ["C", 0.4959, 0.8337, 0.0139], ["C", 0.4965, 0.3318, 0.014], ["C", 0.6643, 0.6646, 0.0148], ["C", 0.8323, 0.9975, 0.0133], ["C", 0.6649, 0.1654, 0.011], ["C", 0.8309, 0.4973, 0.0126], ["C", 0.9999, 0.8335, 0.0142], ["C", 0.9954, 0.3337, 0.0112], ["Si", 0.1657, 0.6671, 0.0559], ["Si", 0.3336, 0.0007, 0.0556], ["Si", 0.1657, 0.1653, 0.0566], ["Si", 0.3341, 0.5008, 0.0572], ["Si", 0.4995, 0.8344, 0.0555], ["Si", 0.5001, 0.3329, 0.0559], ["Si", 0.6668, 0.6666, 0.0562], ["Si", 0.8327, 0.9992, 0.0552], ["Si", 0.6661, 0.1658, 0.0544], ["Si", 0.8331, 0.4996, 0.0551], ["Si", 0.9996, 0.8333, 0.0558], ["Si", 0.9979, 0.3333, 0.0557], ["C", 0.1667, 0.5, 0.0698], ["C", 0.3333, 0.8333, 0.0698], ["C", 0.1667, 1.0, 0.0698], ["C", 0.3333, 0.3333, 0.0698], ["C", 0.5, 0.6667, 0.0698], ["C", 0.5, 0.1667, 0.0698], ["C", 0.6667, 0.5, 0.0698], ["C", 0.8333, 0.8333, 0.0698], ["C", 0.6667, 1.0, 0.0698], ["C", 0.8333, 0.3333, 0.0698], ["C", 0.0, 0.6667, 0.0698], ["C", 0.0, 0.1667, 0.0698], ["Si", 0.1667, 0.5, 0.1119], ["Si", 0.3333, 0.8333, 0.1119], ["Si", 0.1667, 1.0, 0.1119], ["Si", 0.3333, 0.3333, 0.1119], ["Si", 0.5, 0.6667, 0.1119], ["Si", 0.5, 0.1667, 0.1119], ["Si", 0.6667, 0.5, 0.1119], ["Si", 0.8333, 0.8333, 0.1119], ["Si", 0.6667, 1.0, 0.1119], ["Si", 0.8333, 0.3333, 0.1119], ["Si", 0.0, 0.6667, 0.1119], ["Si", 0.0, 0.1667, 0.1119], ["C", 0.1667, 0.6667, 0.1259], ["C", 0.3333, 0.0, 0.1259], ["C", 0.1667, 0.1667, 0.1259], ["C", 0.3333, 0.5, 0.1259], ["C", 0.5, 0.8333, 0.1259], ["C", 0.5, 0.3333, 0.1259], ["C", 0.6667, 0.6667, 0.1259], ["C", 0.8333, 0.0, 0.1259], ["C", 0.6667, 0.1667, 0.1259], ["C", 0.8333, 0.5, 0.1259], ["C", 0.0, 0.8333, 0.1259], ["C", 0.0, 0.3333, 0.1259], ["Si", 0.1667, 0.6667, 0.1679], ["Si", 0.3333, 0.0, 0.1679], ["Si", 0.1667, 0.1667, 0.1679], ["Si", 0.3333, 0.5, 0.1679], ["Si", 0.5, 0.8333, 0.1679], ["Si", 0.5, 0.3333, 0.1679], ["Si", 0.6667, 0.6667, 0.1679], ["Si", 0.8333, 0.0, 0.1679], ["Si", 0.6667, 0.1667, 0.1679], ["Si", 0.8333, 0.5, 0.1679], ["Si", 0.0, 0.8333, 0.1679], ["Si", 0.0, 0.3333, 0.1679], ["C", 1.0, 0.5, 0.1817], ["C", 0.1667, 0.8333, 0.1817], ["C", 0.0, 0.0, 0.1817], ["C", 0.1667, 0.3333, 0.1817], ["C", 0.3333, 0.6667, 0.1817], ["C", 0.3333, 0.1667, 0.1817], ["C", 0.5, 0.5, 0.1817], ["C", 0.6667, 0.8333, 0.1817], ["C", 0.5, 1.0, 0.1817], ["C", 0.6667, 0.3333, 0.1817], ["C", 0.8333, 0.6667, 0.1817], ["C", 0.8333, 0.1667, 0.1817], ["Si", 1.0, 0.5, 0.2238], ["Si", 0.1667, 0.8333, 0.2238], ["Si", 0.0, 0.0, 0.2238], ["Si", 0.1667, 0.3333, 0.2238], ["Si", 0.3333, 0.6667, 0.2238], ["Si", 0.3333, 0.1667, 0.2238], ["Si", 0.5, 0.5, 0.2238], ["Si", 0.6667, 0.8333, 0.2238], ["Si", 0.5, 1.0, 0.2238], ["Si", 0.6667, 0.3333, 0.2238], ["Si", 0.8333, 0.6667, 0.2238], ["Si", 0.8333, 0.1667, 0.2238], ["C", 0.1667, 0.6667, 0.2378], ["C", 0.3333, 0.0, 0.2378], ["C", 0.1667, 0.1667, 0.2378], ["C", 0.3333, 0.5, 0.2378], ["C", 0.5, 0.8333, 0.2378], ["C", 0.5, 0.3333, 0.2378], ["C", 0.6667, 0.6667, 0.2378], ["C", 0.8333, 0.0, 0.2378], ["C", 0.6667, 0.1667, 0.2378], ["C", 0.8333, 0.5, 0.2378], ["C", 0.0, 0.8333, 0.2378], ["C", 0.0, 0.3333, 0.2378], ["H", 0.1667, 0.6667, 0.2616], ["H", 0.3333, 0.0, 0.2616], ["H", 0.1667, 0.1667, 0.2616], ["H", 0.3333, 0.5, 0.2616], ["H", 0.5, 0.8333, 0.2616], ["H", 0.5, 0.3333, 0.2616], ["H", 0.6667, 0.6667, 0.2616], ["H", 0.8333, 0.0, 0.2616], ["H", 0.6667, 0.1667, 0.2616], ["H", 0.8333, 0.5, 0.2616], ["H", 0.0, 0.8333, 0.2616], ["H", 0.0, 0.3333, 0.2616], ["Al", 0.4876, 0.6678, 0.9497], ["Al", 0.8726, 0.4481, 0.778], ["N", 0.386, 0.1732, 0.7548], ["O", 0.2181, 0.8722, 0.86], ["O", 0.0603, 0.1641, 0.9078], ["N", 0.5232, 0.5331, 0.7625], ["O", 0.1837, 0.3222, 0.8044], ["O", 0.8948, 0.4225, 0.8863], ["O", 0.4669, 0.9939, 0.9618], ["O", 0.1412, 0.2211, 0.7494], ["Al", 0.5218, 0.7454, 0.8453], ["Al", 0.1756, 0.6036, 0.9384], ["O", 0.244, 0.9886, 0.6991], ["Al", 0.001, 0.8166, 0.9485], ["Al", 0.8922, 0.9208, 0.7263], ["O", 0.7484, 0.0995, 0.6928], ["Al", 0.8215, 0.9702, 0.9474], ["N", 0.3233, 0.6503, 0.9635], ["N", 0.5106, 0.5043, 0.651], ["O", 0.7935, 0.888, 0.9101], ["O", 0.5196, 0.6644, 0.8111], ["Al", 0.6264, 0.0992, 0.8749], ["O", 0.9775, 0.7338, 0.9119], ["O", 0.809, 0.7088, 0.8085], ["O", 0.8093, 0.7611, 0.7529], ["O", 0.2237, 0.5403, 0.7666], ["O", 0.5287, 0.9241, 0.8492], ["Al", 0.461, 0.3108, 0.6725], ["O", 0.3155, 0.1659, 0.6476], ["O", 0.0618, 0.9233, 0.7456], ["N", 0.2664, 0.8103, 0.7376], ["Al", 0.1068, 0.3432, 0.772], ["O", 0.3201, 0.3363, 0.6923], ["O", 0.6566, 0.0521, 0.7997], ["Al", 0.6386, 0.6653, 0.7326], ["O", 0.3901, 0.0471, 0.8169], ["O", 0.6397, 0.3409, 0.962], ["Al", 0.2042, 0.7023, 0.7712], ["O", 0.1812, 0.3842, 0.6467], ["N", 0.6856, 0.8473, 0.647], ["O", 0.1068, 0.9589, 0.7979], ["O", 0.1347, 0.8419, 0.6472], ["Al", 0.5394, 0.3974, 0.9409], ["O", 0.0403, 0.3219, 0.7017], ["O", 0.2671, 0.5679, 0.693], ["O", 0.8, 0.3564, 0.7], ["O", 0.589, 0.0621, 0.7391], ["Al", 0.6604, 0.6973, 0.9011], ["N", 0.6559, 0.8196, 0.9624], ["O", 0.4755, 0.9957, 0.8993], ["Al", 0.347, 0.4909, 0.6686], ["O", 0.6744, 0.7426, 0.8616], ["O", 0.5306, 0.0158, 0.6451], ["O", 0.1578, 0.4694, 0.9125], ["Al", 0.8571, 0.0199, 0.6675], ["O", 0.4977, 0.7428, 0.7413], ["Al", 0.9537, 0.7913, 0.7783], ["Al", 0.195, 0.0913, 0.7645], ["N", 0.9692, 0.6737, 0.7037], ["Al", 0.3502, 0.833, 0.8781], ["Al", 0.3504, 0.7251, 0.717], ["Al", 0.7987, 0.4166, 0.8506], ["O", 0.4941, 0.5056, 0.9646], ["O", 0.3145, 0.1846, 0.9637], ["Al", 0.4207, 0.0686, 0.7254], ["O", 0.372, 0.6835, 0.644], ["O", 0.014, 0.6507, 0.777], ["O", 0.361, 0.777, 0.7953], ["Al", 0.0913, 0.4524, 0.673], ["Al", 0.1248, 0.83, 0.7199], ["N", 0.6593, 0.5186, 0.9082], ["Al", 0.6873, 0.6832, 0.6706], ["Al", 0.0034, 0.3238, 0.8913], ["O", 0.2948, 0.1863, 0.8414], ["N", 0.7197, 0.8156, 0.7027], ["O", 0.8061, 0.0204, 0.7438], ["Al", 0.738, 0.1132, 0.7665], ["O", 0.3903, 0.2938, 0.9145], ["N", 0.9948, 0.9288, 0.8615], ["Al", 0.6223, 0.5814, 0.7983], ["Al", 0.9879, 0.6708, 0.6642], ["O", 0.6557, 0.5446, 0.7029], ["O", 0.4094, 0.4444, 0.863], ["Al", 0.5189, 0.8516, 0.6577], ["Al", 0.641, 0.937, 0.7184], ["Al", 0.2016, 0.9948, 0.8326], ["O", 0.142, 0.365, 0.864], ["N", 0.0085, 0.5233, 0.6487], ["Al", 0.9192, 0.0275, 0.8854], ["O", 0.2521, 0.7632, 0.9135], ["N", 0.6024, 0.2705, 0.8613], ["Al", 0.3054, 0.5124, 0.8861], ["O", 0.4806, 0.8631, 0.6943], ["O", 0.8448, 0.6745, 0.9643], ["Al", 0.6659, 0.2055, 0.6755], ["O", 0.8357, 0.1361, 0.9607], ["O", 0.555, 0.387, 0.8055], ["N", 0.9089, 0.3046, 0.7604], ["O", 0.5129, 0.1998, 0.6944], ["Al", 0.7974, 0.5118, 0.7154], ["O", 0.016, 0.5223, 0.9608], ["O", 0.2119, 0.995, 0.916], ["O", 0.8242, 0.1396, 0.8801], ["Al", 0.8465, 0.5575, 0.8998], ["Al", 0.3389, 0.9371, 0.9333], ["Al", 0.4777, 0.2302, 0.8285], ["Al", 0.8696, 0.2562, 0.7185], ["Al", 0.2447, 0.324, 0.8395], ["O", 0.0006, 0.0014, 0.6428], ["Al", 0.4206, 0.6358, 0.7753], ["O", 0.8596, 0.166, 0.6442], ["O", 0.8305, 0.6727, 0.6468], ["Al", 0.4803, 0.9509, 0.81], ["Al", 0.5261, 0.3588, 0.7635], ["Al", 0.1427, 0.2312, 0.7095], ["Al", 0.8414, 0.7564, 0.8466], ["Al", 0.5094, 0.3722, 0.8834], ["O", 0.3547, 0.6739, 0.8649], ["O", 0.6444, 0.315, 0.6468], ["N", 0.0023, 0.9883, 0.9592], ["O", 0.8457, 0.4087, 0.8152], ["Al", 0.1453, 0.0151, 0.6692], ["O", 0.4758, 0.633, 0.911], ["O", 0.73, 0.4411, 0.7539], ["N", 0.0147, 0.0493, 0.6953], ["Al", 0.0984, 0.8755, 0.8874], ["O", 0.1678, 0.8376, 0.9636], ["O", 0.8392, 0.5991, 0.8605], ["Al", 0.2016, 0.1476, 0.9305]]}, "structure_after_r2scan": {"lattice_angstrom": [[9.228, 5.328, 0.0], [-9.228, 5.328, 0.0], [0.0, 0.0, 44.996]], "sites_fractional": [["Si", 0.0037, 0.5027, 0.6109], ["Si", 0.1628, 0.8345, 0.6098], ["Si", 0.0018, 0.0046, 0.6064], ["Si", 0.1702, 0.3409, 0.6091], ["Si", 0.3387, 0.674, 0.6078], ["Si", 0.3309, 0.166, 0.6111], ["Si", 0.5026, 0.5025, 0.6116], ["Si", 0.675, 0.8396, 0.6084], ["Si", 0.508, 0.0074, 0.6087], ["Si", 0.6654, 0.3336, 0.6109], ["Si", 0.8331, 0.6688, 0.6084], ["Si", 0.8372, 0.1706, 0.6087], ["C", 0.1682, 0.6707, 0.5957], ["C", 0.3343, 0.001, 0.597], ["C", 0.1704, 0.1729, 0.5953], ["C", 0.3377, 0.5044, 0.5955], ["C", 0.5062, 0.8401, 0.5944], ["C", 0.4992, 0.3341, 0.5971], ["C", 0.667, 0.6677, 0.5955], ["C", 0.8365, 0.0052, 0.5938], ["C", 0.6711, 0.1729, 0.595], ["C", 0.834, 0.5011, 0.5966], ["C", 0.9996, 0.835, 0.5943], ["C", 0.0031, 0.3372, 0.5955], ["Si", 0.1666, 0.6675, 0.5535], ["Si", 0.3333, 0.9997, 0.5538], ["Si", 0.1679, 0.1685, 0.5532], ["Si", 0.3344, 0.5004, 0.5534], ["Si", 0.5013, 0.8348, 0.5528], ["Si", 0.4995, 0.3334, 0.5541], ["Si", 0.6661, 0.6662, 0.5533], ["Si", 0.8334, 0.0008, 0.5525], ["Si", 0.6676, 0.168, 0.5532], ["Si", 0.8332, 0.4996, 0.5538], ["Si", 0.9996, 0.8329, 0.5527], ["Si", 0.0006, 0.3341, 0.5534], ["C", 0.1667, 0.5, 0.5392], ["C", 0.3333, 0.8333, 0.5392], ["C", 0.1667, 1.0, 0.5392], ["C", 0.3333, 0.3333, 0.5392], ["C", 0.5, 0.6667, 0.5392], ["C", 0.5, 0.1667, 0.5392], ["C", 0.6667, 0.5, 0.5392], ["C", 0.8333, 0.8333, 0.5392], ["C", 0.6667, 1.0, 0.5392], ["C", 0.8333, 0.3333, 0.5392], ["C", 0.0, 0.6667, 0.5392], ["C", 0.0, 0.1667, 0.5392], ["Si", 0.1667, 0.5, 0.4971], ["Si", 0.3333, 0.8333, 0.4971], ["Si", 0.1667, 1.0, 0.4971], ["Si", 0.3333, 0.3333, 0.4971], ["Si", 0.5, 0.6667, 0.4971], ["Si", 0.5, 0.1667, 0.4971], ["Si", 0.6667, 0.5, 0.4971], ["Si", 0.8333, 0.8333, 0.4971], ["Si", 0.6667, 1.0, 0.4971], ["Si", 0.8333, 0.3333, 0.4971], ["Si", 0.0, 0.6667, 0.4971], ["Si", 0.0, 0.1667, 0.4971], ["C", 0.1667, 0.6667, 0.4831], ["C", 0.3333, 0.0, 0.4831], ["C", 0.1667, 0.1667, 0.4831], ["C", 0.3333, 0.5, 0.4831], ["C", 0.5, 0.8333, 0.4831], ["C", 0.5, 0.3333, 0.4831], ["C", 0.6667, 0.6667, 0.4831], ["C", 0.8333, 0.0, 0.4831], ["C", 0.6667, 0.1667, 0.4831], ["C", 0.8333, 0.5, 0.4831], ["C", 0.0, 0.8333, 0.4831], ["C", 0.0, 0.3333, 0.4831], ["Si", 0.1667, 0.6667, 0.4411], ["Si", 0.3333, 0.0, 0.4411], ["Si", 0.1667, 0.1667, 0.4411], ["Si", 0.3333, 0.5, 0.4411], ["Si", 0.5, 0.8333, 0.4411], ["Si", 0.5, 0.3333, 0.4411], ["Si", 0.6667, 0.6667, 0.4411], ["Si", 0.8333, 0.0, 0.4411], ["Si", 0.6667, 0.1667, 0.4411], ["Si", 0.8333, 0.5, 0.4411], ["Si", 0.0, 0.8333, 0.4411], ["Si", 0.0, 0.3333, 0.4411], ["C", 1.0, 0.5, 0.4273], ["C", 0.1667, 0.8333, 0.4273], ["C", 0.0, 0.0, 0.4273], ["C", 0.1667, 0.3333, 0.4273], ["C", 0.3333, 0.6667, 0.4273], ["C", 0.3333, 0.1667, 0.4273], ["C", 0.5, 0.5, 0.4273], ["C", 0.6667, 0.8333, 0.4273], ["C", 0.5, 1.0, 0.4273], ["C", 0.6667, 0.3333, 0.4273], ["C", 0.8333, 0.6667, 0.4273], ["C", 0.8333, 0.1667, 0.4273], ["Si", 1.0, 0.5, 0.3852], ["Si", 0.1667, 0.8333, 0.3852], ["Si", 0.0, 0.0, 0.3852], ["Si", 0.1667, 0.3333, 0.3852], ["Si", 0.3333, 0.6667, 0.3852], ["Si", 0.3333, 0.1667, 0.3852], ["Si", 0.5, 0.5, 0.3852], ["Si", 0.6667, 0.8333, 0.3852], ["Si", 0.5, 1.0, 0.3852], ["Si", 0.6667, 0.3333, 0.3852], ["Si", 0.8333, 0.6667, 0.3852], ["Si", 0.8333, 0.1667, 0.3852], ["C", 0.1667, 0.6667, 0.3712], ["C", 0.3333, 0.0, 0.3712], ["C", 0.1667, 0.1667, 0.3712], ["C", 0.3333, 0.5, 0.3712], ["C", 0.5, 0.8333, 0.3712], ["C", 0.5, 0.3333, 0.3712], ["C", 0.6667, 0.6667, 0.3712], ["C", 0.8333, 0.0, 0.3712], ["C", 0.6667, 0.1667, 0.3712], ["C", 0.8333, 0.5, 0.3712], ["C", 0.0, 0.8333, 0.3712], ["C", 0.0, 0.3333, 0.3712], ["H", 0.1667, 0.6667, 0.3474], ["H", 0.3333, 0.0, 0.3474], ["H", 0.1667, 0.1667, 0.3474], ["H", 0.3333, 0.5, 0.3474], ["H", 0.5, 0.8333, 0.3474], ["H", 0.5, 0.3333, 0.3474], ["H", 0.6667, 0.6667, 0.3474], ["H", 0.8333, 0.0, 0.3474], ["H", 0.6667, 0.1667, 0.3474], ["H", 0.8333, 0.5, 0.3474], ["H", 0.0, 0.8333, 0.3474], ["H", 0.0, 0.3333, 0.3474], ["Si", 0.9994, 0.5013, 0.9971], ["Si", 0.1671, 0.8305, 0.0008], ["Si", 0.9982, 0.9923, 0.9981], ["Si", 0.1641, 0.331, 0.0074], ["Si", 0.3281, 0.6631, 0.0001], ["Si", 0.3286, 0.1663, 0.9996], ["Si", 0.4989, 0.4952, 0.0019], ["Si", 0.6603, 0.8266, 0.9997], ["Si", 0.4917, 0.9943, 0.9972], ["Si", 0.6607, 0.3285, 0.9979], ["Si", 0.8305, 0.6621, 0.0002], ["Si", 0.8293, 0.1542, 0.9962], ["C", 0.1631, 0.6629, 0.0142], ["C", 0.3306, 0.0003, 0.0135], ["C", 0.1611, 0.162, 0.0139], ["C", 0.3322, 0.4969, 0.0151], ["C", 0.4953, 0.831, 0.0138], ["C", 0.4963, 0.3286, 0.0143], ["C", 0.6639, 0.6618, 0.0146], ["C", 0.832, 0.9939, 0.0132], ["C", 0.6646, 0.1616, 0.0107], ["C", 0.8304, 0.4939, 0.0126], ["C", 0.9995, 0.8298, 0.0142], ["C", 0.9948, 0.3297, 0.0113], ["Si", 0.1658, 0.6664, 0.0558], ["Si", 0.3335, 0.0003, 0.0555], ["Si", 0.1654, 0.165, 0.0566], ["Si", 0.3339, 0.5001, 0.0571], ["Si", 0.4992, 0.8338, 0.0554], ["Si", 0.4999, 0.3324, 0.0559], ["Si", 0.6667, 0.6659, 0.056], ["Si", 0.8326, 0.9984, 0.0551], ["Si", 0.6661, 0.1649, 0.0542], ["Si", 0.8331, 0.4989, 0.055], ["Si", 0.9996, 0.8327, 0.0558], ["Si", 0.998, 0.3326, 0.0557], ["C", 0.1667, 0.5, 0.0698], ["C", 0.3333, 0.8333, 0.0698], ["C", 0.1667, 1.0, 0.0698], ["C", 0.3333, 0.3333, 0.0698], ["C", 0.5, 0.6667, 0.0698], ["C", 0.5, 0.1667, 0.0698], ["C", 0.6667, 0.5, 0.0698], ["C", 0.8333, 0.8333, 0.0698], ["C", 0.6667, 1.0, 0.0698], ["C", 0.8333, 0.3333, 0.0698], ["C", 0.0, 0.6667, 0.0698], ["C", 0.0, 0.1667, 0.0698], ["Si", 0.1667, 0.5, 0.1119], ["Si", 0.3333, 0.8333, 0.1119], ["Si", 0.1667, 1.0, 0.1119], ["Si", 0.3333, 0.3333, 0.1119], ["Si", 0.5, 0.6667, 0.1119], ["Si", 0.5, 0.1667, 0.1119], ["Si", 0.6667, 0.5, 0.1119], ["Si", 0.8333, 0.8333, 0.1119], ["Si", 0.6667, 1.0, 0.1119], ["Si", 0.8333, 0.3333, 0.1119], ["Si", 0.0, 0.6667, 0.1119], ["Si", 0.0, 0.1667, 0.1119], ["C", 0.1667, 0.6667, 0.1259], ["C", 0.3333, 0.0, 0.1259], ["C", 0.1667, 0.1667, 0.1259], ["C", 0.3333, 0.5, 0.1259], ["C", 0.5, 0.8333, 0.1259], ["C", 0.5, 0.3333, 0.1259], ["C", 0.6667, 0.6667, 0.1259], ["C", 0.8333, 0.0, 0.1259], ["C", 0.6667, 0.1667, 0.1259], ["C", 0.8333, 0.5, 0.1259], ["C", 0.0, 0.8333, 0.1259], ["C", 0.0, 0.3333, 0.1259], ["Si", 0.1667, 0.6667, 0.1679], ["Si", 0.3333, 0.0, 0.1679], ["Si", 0.1667, 0.1667, 0.1679], ["Si", 0.3333, 0.5, 0.1679], ["Si", 0.5, 0.8333, 0.1679], ["Si", 0.5, 0.3333, 0.1679], ["Si", 0.6667, 0.6667, 0.1679], ["Si", 0.8333, 0.0, 0.1679], ["Si", 0.6667, 0.1667, 0.1679], ["Si", 0.8333, 0.5, 0.1679], ["Si", 0.0, 0.8333, 0.1679], ["Si", 0.0, 0.3333, 0.1679], ["C", 1.0, 0.5, 0.1817], ["C", 0.1667, 0.8333, 0.1817], ["C", 0.0, 0.0, 0.1817], ["C", 0.1667, 0.3333, 0.1817], ["C", 0.3333, 0.6667, 0.1817], ["C", 0.3333, 0.1667, 0.1817], ["C", 0.5, 0.5, 0.1817], ["C", 0.6667, 0.8333, 0.1817], ["C", 0.5, 1.0, 0.1817], ["C", 0.6667, 0.3333, 0.1817], ["C", 0.8333, 0.6667, 0.1817], ["C", 0.8333, 0.1667, 0.1817], ["Si", 1.0, 0.5, 0.2238], ["Si", 0.1667, 0.8333, 0.2238], ["Si", 0.0, 0.0, 0.2238], ["Si", 0.1667, 0.3333, 0.2238], ["Si", 0.3333, 0.6667, 0.2238], ["Si", 0.3333, 0.1667, 0.2238], ["Si", 0.5, 0.5, 0.2238], ["Si", 0.6667, 0.8333, 0.2238], ["Si", 0.5, 1.0, 0.2238], ["Si", 0.6667, 0.3333, 0.2238], ["Si", 0.8333, 0.6667, 0.2238], ["Si", 0.8333, 0.1667, 0.2238], ["C", 0.1667, 0.6667, 0.2378], ["C", 0.3333, 0.0, 0.2378], ["C", 0.1667, 0.1667, 0.2378], ["C", 0.3333, 0.5, 0.2378], ["C", 0.5, 0.8333, 0.2378], ["C", 0.5, 0.3333, 0.2378], ["C", 0.6667, 0.6667, 0.2378], ["C", 0.8333, 0.0, 0.2378], ["C", 0.6667, 0.1667, 0.2378], ["C", 0.8333, 0.5, 0.2378], ["C", 0.0, 0.8333, 0.2378], ["C", 0.0, 0.3333, 0.2378], ["H", 0.1667, 0.6667, 0.2616], ["H", 0.3333, 0.0, 0.2616], ["H", 0.1667, 0.1667, 0.2616], ["H", 0.3333, 0.5, 0.2616], ["H", 0.5, 0.8333, 0.2616], ["H", 0.5, 0.3333, 0.2616], ["H", 0.6667, 0.6667, 0.2616], ["H", 0.8333, 0.0, 0.2616], ["H", 0.6667, 0.1667, 0.2616], ["H", 0.8333, 0.5, 0.2616], ["H", 0.0, 0.8333, 0.2616], ["H", 0.0, 0.3333, 0.2616], ["Al", 0.4886, 0.6597, 0.9493], ["Al", 0.8706, 0.4112, 0.7787], ["N", 0.3872, 0.1414, 0.7542], ["O", 0.2134, 0.8466, 0.8601], ["O", 0.0476, 0.1432, 0.9078], ["N", 0.5191, 0.4985, 0.7626], ["O", 0.1724, 0.2823, 0.8056], ["O", 0.8955, 0.3989, 0.8874], ["O", 0.4629, 0.9861, 0.9616], ["O", 0.1408, 0.1885, 0.7498], ["Al", 0.5171, 0.7163, 0.8452], ["Al", 0.1739, 0.5845, 0.9384], ["O", 0.2468, 0.9629, 0.6991], ["Al", 0.0007, 0.8065, 0.9478], ["Al", 0.887, 0.8779, 0.7255], ["O", 0.7571, 0.0683, 0.694], ["Al", 0.8221, 0.9615, 0.9468], ["N", 0.3249, 0.6439, 0.9633], ["N", 0.5123, 0.5048, 0.6513], ["O", 0.7925, 0.8657, 0.9105], ["O", 0.5159, 0.6337, 0.811], ["Al", 0.6215, 0.0727, 0.8747], ["O", 0.9727, 0.7136, 0.912], ["O", 0.8067, 0.6807, 0.8082], ["O", 0.8066, 0.7138, 0.7513], ["O", 0.2212, 0.5041, 0.7677], ["O", 0.5239, 0.8958, 0.8491], ["Al", 0.5024, 0.3189, 0.6785], ["O", 0.3126, 0.1504, 0.6477], ["O", 0.0581, 0.8904, 0.7454], ["N", 0.2549, 0.7678, 0.7372], ["Al", 0.1039, 0.3077, 0.7728], ["O", 0.3238, 0.3087, 0.6937], ["O", 0.6557, 0.0204, 0.7995], ["Al", 0.632, 0.6205, 0.732], ["O", 0.3906, 0.0203, 0.8172], ["O", 0.6358, 0.3309, 0.9624], ["Al", 0.2001, 0.6661, 0.7714], ["O", 0.1806, 0.3672, 0.6465], ["N", 0.6864, 0.8461, 0.647], ["O", 0.1068, 0.9249, 0.7975], ["O", 0.1278, 0.8311, 0.6468], ["Al", 0.5265, 0.3768, 0.9416], ["O", 0.0441, 0.2958, 0.7005], ["O", 0.2683, 0.5438, 0.6921], ["O", 0.8105, 0.3313, 0.6987], ["O", 0.5922, 0.0301, 0.7391], ["Al", 0.6599, 0.6744, 0.9011], ["N", 0.6546, 0.8155, 0.9622], ["O", 0.4703, 0.9694, 0.8991], ["Al", 0.3407, 0.4527, 0.6704], ["O", 0.6716, 0.7162, 0.8615], ["O", 0.5368, 0.0126, 0.6454], ["O", 0.1595, 0.447, 0.9137], ["Al", 0.864, 0.0169, 0.6671], ["O", 0.4924, 0.7088, 0.741], ["Al", 0.9508, 0.7548, 0.7779], ["Al", 0.1951, 0.0574, 0.7641], ["N", 0.9606, 0.6499, 0.7034], ["Al", 0.3458, 0.807, 0.8779], ["Al", 0.3504, 0.6979, 0.7165], ["Al", 0.7992, 0.3896, 0.8514], ["O", 0.4938, 0.4981, 0.9646], ["O", 0.3153, 0.1853, 0.9638], ["Al", 0.4304, 0.0474, 0.7242], ["O", 0.3621, 0.6925, 0.6435], ["O", 0.0103, 0.6138, 0.7776], ["O", 0.3579, 0.7482, 0.7949], ["Al", 0.0901, 0.4356, 0.6728], ["Al", 0.1244, 0.8021, 0.7194], ["N", 0.6552, 0.4947, 0.9086], ["Al", 0.6823, 0.682, 0.6663], ["Al", 0.0046, 0.2983, 0.8925], ["O", 0.2935, 0.1584, 0.8417], ["N", 0.7082, 0.7683, 0.703], ["O", 0.7989, 0.9708, 0.7453], ["Al", 0.7387, 0.0754, 0.7663], ["O", 0.383, 0.274, 0.9141], ["N", 0.99, 0.9048, 0.8614], ["Al", 0.6194, 0.5508, 0.7984], ["Al", 0.9822, 0.6559, 0.6638], ["O", 0.6326, 0.4737, 0.7038], ["O", 0.4079, 0.4197, 0.863], ["Al", 0.5149, 0.844, 0.6578], ["Al", 0.6401, 0.9003, 0.7193], ["Al", 0.2017, 0.9676, 0.8321], ["O", 0.142, 0.3418, 0.8648], ["N", 0.0099, 0.5123, 0.6487], ["Al", 0.9116, 0.0019, 0.8844], ["O", 0.2452, 0.7417, 0.9133], ["N", 0.6009, 0.2451, 0.8621], ["Al", 0.3047, 0.488, 0.8865], ["O", 0.4825, 0.8418, 0.6951], ["O", 0.8444, 0.6709, 0.9645], ["Al", 0.6793, 0.1831, 0.6717], ["O", 0.8387, 0.1291, 0.9606], ["O", 0.5547, 0.3569, 0.8056], ["N", 0.9083, 0.2682, 0.7602], ["O", 0.5265, 0.173, 0.6938], ["Al", 0.7971, 0.4781, 0.7155], ["O", 0.0155, 0.5122, 0.9609], ["O", 0.2041, 0.9754, 0.9163], ["O", 0.8158, 0.1114, 0.8795], ["Al", 0.8436, 0.5336, 0.9004], ["Al", 0.3352, 0.9164, 0.933], ["Al", 0.477, 0.2026, 0.8291], ["Al", 0.8737, 0.2301, 0.7182], ["Al", 0.2411, 0.2947, 0.8405], ["O", 0.0026, 0.0085, 0.6425], ["Al", 0.4188, 0.6029, 0.775], ["O", 0.8376, 0.1649, 0.6454], ["O", 0.8293, 0.667, 0.6462], ["Al", 0.4783, 0.9221, 0.8095], ["Al", 0.527, 0.3263, 0.7635], ["Al", 0.1421, 0.201, 0.7102], ["Al", 0.8391, 0.73, 0.8464], ["Al", 0.5083, 0.3485, 0.8837], ["O", 0.3504, 0.6476, 0.865], ["O", 0.6471, 0.3115, 0.6477], ["N", 0.0054, 0.9822, 0.9589], ["O", 0.8448, 0.375, 0.816], ["Al", 0.1539, 0.0017, 0.669], ["O", 0.4767, 0.6162, 0.911], ["O", 0.7304, 0.4038, 0.7542], ["N", 0.0111, 0.0182, 0.6955], ["Al", 0.0946, 0.8537, 0.8872], ["O", 0.1659, 0.8286, 0.9637], ["O", 0.8371, 0.5723, 0.8608], ["Al", 0.1922, 0.1275, 0.9315]]}, "definitions": "The barrier for holes is the channel's valence edge less the insulator's, and that for electrons is the insulator's conduction edge less the channel's. By our own rule, the glass's valence edge passes over one filled level for every 20 anions, which in oxides usually puts it 0.2 to 0.7 eV under the highest, and with nitrogen can put it further. Its conduction edge passes over up to as many empty levels that are spread over fewer than ten atoms.", "run_times": ["r²SCAN and HSE06 on the channel's crystal (8 atoms): 8 s on 16 vCPUs (Intel Xeon).", "melt, quench and vibrations of the glass with PET-MAD, 6 runs (130 atoms): 1,934 to 3,005 s each on 4 vCPUs (AMD EPYC).", "r²SCAN relaxation of the glass in the DFT code, 6 runs (130 atoms): 76 to 394 s each on 16 vCPUs (AMD EPYC, Intel Xeon).", "levels of the glass in the DFT code, once with HSE06 and twice with dielectric-dependent PBE0, 6 runs (130 atoms): 138 to 437 s each on 16 vCPUs (AMD EPYC, Intel Xeon).", "melt and quench of the insulator on the channel with PET-MAD, 10 runs (297 atoms): 1,316 to 2,734 s each on 16 vCPUs (AMD EPYC).", "r²SCAN relaxation of the stack in the DFT code, 10 runs (393 atoms): 137 to 563 s each on 16 vCPUs (AMD EPYC, Intel Xeon)."]}